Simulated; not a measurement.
{"reaction": "[Mn(OH)₂(H₂O)₄]⁺ + e⁻ ⇌ [Mn(OH)₂(H₂O)₄]", "what": "Reduction of Mn(III) with only water's ligands, at a net charge of +1, to Mn(II), with no proton", "about": "An equilibrium in water at 25 °C and infinite dilution, of the sort that decides what wet etches, cleans and polishes dissolve and keep in solution. A complex here has one central atom, and is given in its lowest form found, with whatever number of bound waters that has. Ions and ligands are crossed to fill series, so many of these species would really precipitate, polymerise or react further, or form too slowly to be seen, and none of that is considered.", "series": ["Reduction of M(III) with only water's ligands, at a net charge of +1, to M(II), with no proton", "Reduction of Mn(III) with only water's ligands, at a net charge of q, to Mn(II), with no proton"], "method": {"solvent": "There are two models of the water, both inside a continuum. The fuller one gives each solute 12 explicit outer waters, beyond any that are bound to its centre. The other has no outer waters. The continuum has no hydrogen bonds, and hydrates small or highly charged ions too weakly, so without outer waters a reaction that neutralises charge is often too favourable by many powers of ten.", "structures": "The learned potential OrbMol-v2, with a cheap continuum and corrections from DFT, searched the number of bound waters, the donors, the protons' places, the shape and the conformation. The lowest forms were then relaxed in B3LYP-D4 by PySCF, in C-PCM water with SMD's radii, with def2-SVP on H to F, def2-TZVP on heavier atoms (less the main groups' f functions), and diffuse functions on N, chalcogens and halogens. They were ranked by their free energy in ωB97M-V, the main method, less 8 kJ/mol for each bound water, which is our estimate of its gain from outer waters. The lowest was given outer waters, as were any close second and any likely form with one or two more bound waters, which may last only among outer ones. The lowest of those was then taken, by that method and the potential's vibrations, or by DFT's own where those were in doubt. It's used in every method. The model with no outer waters uses the form from which that cluster was begun, which needn't be its own lowest. Except under its clusters, a species is described below as it is with no outer waters.", "outer_waters": "The learned potential searched about 250 arrangements of the outer waters on that form, and B3LYP-D4 relaxed the whole of the likeliest cluster in which the solute keeps its protons and ligands. Its vibrations are from one-sided differences of DFT's forces, less the potential's estimate of their anharmonic error. A solute X has the chemical potential of X(H₂O)₁₂, less that of (H₂O)₁₂ at a twelfth of the liquid's concentration. One minimum so stands for the liquid's many arrangements. Bound waters may come off as it relaxes, which leaves more than 12 outer ones, and those further ones are subtracted at water's own chemical potential. The solute's conformation isn't searched again among the waters, so it may keep an inner hydrogen bond that they would really open. A free ligand, or an ion with only water's ligands, usually has the mean of two or three independent searches. Any CCSD(T) value with outer waters is ωB97M-V's, plus what CCSD(T) changes in the reaction without them, in which each proton is for this counted as H₃O⁺ less H₂O. There is none if a species has another form among the waters.", "free_energies": "All methods share the terms for nuclear motion: a rigid rotor with B3LYP-D4's unscaled harmonic vibrations, from differences of its forces, with Grimme's free-rotor entropy for modes under about 100 cm⁻¹. Small imaginary wavenumbers, which waters' nearly free turns often give, count as real. The terms include the spin's multiplicity and the symmetry number, which for a complex and its clusters is that of its donors on the nearest ideal polyhedron, halved if it's chiral and its ligand isn't. A linear complex has the whole molecule's, if that is larger. Other forms, conformers and orbital degeneracy aren't counted. Solutes are at 1 mol/L, and water is the pure liquid.", "energies": "Final energies are single points by PySCF, in the def2-TZVPD basis with density fitting, in SMD's continuum of water at 25 °C, with SMD18's radii for Br and I and at least 2 Å for each metal. Elements past Kr have def2's scalar-relativistic core potentials, and there is no other relativity, no spin–orbit coupling and no counterpoise correction. The second continuum is C-PCM, with 1.2 times the van der Waals radii (1.32 Å for H, and at least 2.4 Å for metals) and no surface tensions. The values in a vacuum are on the same structures. There most ions with two or more negative charges don't bind their last electrons, which only the basis holds in. Open shells are unrestricted. Several fillings of the centre's open shell were tried where its levels lie close.", "water": "With outer waters, a water molecule's chemical potential is the step from (H₂O)₁₂ to (H₂O)₁₃, by the means of about 16 searches of each. Without them, it's that of one molecule in the continuum, at 55.34 mol/L.", "protons": "With outer waters, the proton's chemical potential is calculated, as the step from (H₂O)₁₂ to H⁺(H₂O)₁₂. Without them it isn't calculated: its hydration free energy is −1112.5 kJ/mol, which Tissandier and colleagues derived from measurements (as given by Kelly, Cramer and Truhlar, J. Phys. Chem. B 111, 408).", "electrons": "The electron is at the standard hydrogen electrode, with H₂ gas at 1 bar calculated in the same method.", "properties": "Charges, spins and Wiberg's bond orders are of ωB97M-V's orbitals in SMD, in intrinsic atomic orbitals that are built on the free atoms' Hartree–Fock orbitals. The frontier levels are that calculation's too, where the lowest empty one is often a diffuse state, and the dipole is about the centre of mass.", "tests": "Of 464 species that were searched again with twice the starts, 13 came out over 14 kJ/mol lower with outer waters, which is 2.5 powers of ten in a constant, and 13 as much higher. The largest fall was 25 kJ/mol. Of 925 searches of outer waters on ions that had several, 1 ended over 25 kJ/mol above their middle one, or the lower of two. Such a stray is left out, but wouldn't be noticed in a complex with a ligand, which nearly always has only one. In 189 reactions with no outer waters, ωB97M-V/def2-QZVPPD was 2.9 kJ/mol from the main method on average (4.2% of their free energies' mean size). In 189 reactions with no outer waters, ωB97M-V by Psi4 was 0.9 kJ/mol from the main method on average (1.3% of their free energies' mean size).", "runs": "The runs below include those on rival forms, whose warnings needn't apply to the forms that are used."}, "results": [{"model": "with 12 outer waters", "equation": "[Mn(OH)₂(H₂O)₄]⁺ + e⁻ ⇌ [Mn(OH)₂(H₂O)₄]", "known_error": "Against 76 potentials that were measured, or follow from measured constants, ωB97M-V's values with 12 outer waters were 0.20 V off on average (34% of their mean size), with a mean error of +0.12. The other methods' average misses were: PBE0-D3(BJ) 0.19, r²SCAN-D4 0.31, CCSD(T) 0.08 (on 12). Between like-charged cases that differ only in the ion or the ligand, the 104 changes were off by 35% of their measured mean size, and 96% of the 83 of 0.2 V or more had the right sign. Within one oxidation state, the 46 changes were off by 14% of their measured mean size, and 100% of the 35 of 0.2 V or more had the right sign. The check of ωB97M-V, whose marks were 0.3 V, 50% and 85%, was passed. For the 4 with this case's charges, the mean error was +0.19. For the 7 with this ion, the mean error was +0.19, with a standard deviation of 0.16. For the 47 with only water's ligands, the mean error was +0.14, with a standard deviation of 0.27.", "scatter": "Independent searches of one solute's outer waters scatter by about 6 kJ/mol, which here is a standard deviation of about 0.05 in the value.", "standard potential against the hydrogen electrode, in V": {"ωB97M-V": 0.53, "PBE0-D3(BJ)": 0.55, "r²SCAN-D4": 0.03}, "agreement": "The 3 methods agree in sign, and span 0.52, or 98% of ωB97M-V's value. They share the structures and the model of the water, whose errors aren't in that spread."}, {"model": "with no outer waters", "equation": "[Mn(OH)₂(H₂O)₄]⁺ + e⁻ ⇌ [Mn(OH)₂(H₂O)₃] + H₂O", "known_error": "Against 76 potentials that were measured, or follow from measured constants, ωB97M-V's values with no outer waters were 0.47 V off on average (83% of their mean size), with a mean error of +0.43. The other methods' average misses were: PBE0-D3(BJ) 0.36, r²SCAN-D4 0.27, LC-ωPBE-D3(BJ) 0.44, CCSD(T) 0.29 (on 12). Between like-charged cases that differ only in the ion or the ligand, the 104 changes were off by 29% of their measured mean size, and 99% of the 83 of 0.2 V or more had the right sign. Within one oxidation state, the 46 changes were off by 18% of their measured mean size, and 100% of the 35 of 0.2 V or more had the right sign. The check of ωB97M-V, whose marks were 0.3 V, 50% and 85%, was missed. For the 4 with this case's charges, the mean error was +0.48. For the 7 with this ion, the mean error was +0.57, with a standard deviation of 0.27. For the 47 with only water's ligands, the mean error was +0.43, with a standard deviation of 0.37.", "standard potential against the hydrogen electrode, in V": {"ωB97M-V": 0.55, "PBE0-D3(BJ)": 0.33, "r²SCAN-D4": -0.19, "LC-ωPBE-D3(BJ)": 0.42}, "agreement": "The 4 methods differ in sign, and span 0.74, or 135% of ωB97M-V's value. They share the structures and the model of the water, whose errors aren't in that spread.", "in_another_continuum": {"ωB97M-V in C-PCM": 0.51}}], "free_energy's_parts_kJ_per_mol, with H₂ as the reductant": {"ωB97M-V energy in a vacuum": 993.9, "ωB97M-V SMD solvation": 136.6, "the protons' cited hydration": -1112.5, "B3LYP-D4 nuclear motion, with spin and symmetry": -71.3, "total with no outer waters": -53.4, "ωB97M-V change to the model with outer waters": 2.5, "total with 12 outer waters": -50.9}, "species": [{"species": "[Mn(OH)₂(H₂O)₄]⁺", "spin": "quintet", "spins_tried": ["quintet"], "ωB97M-V_⟨S²⟩": 6.037, "coordination_number": 6, "shape": "octahedral", "opposite_each_other": ["H₂O and H₂O", "H₂O and H₂O", "OH and OH"], "bonds_to_the_centre": [{"donor": "OH", "B3LYP-D4_lengths_Å": [1.849, 1.849], "ωB97M-V_bond_orders": [0.59, 0.59]}, {"donor": "H₂O", "B3LYP-D4_lengths_Å": [2.139, 2.144, 2.154, 2.171], "ωB97M-V_bond_orders": [0.21, 0.21, 0.2, 0.19]}], "ωB97M-V_charges_e": {"Mn": 1.69, "OH, on average": -0.58, "H₂O, on average": 0.12}, "ωB97M-V_spin_on_the_centre": 3.85, "most_positive_proton": {"on": "O", "ωB97M-V_charge_e": 0.437, "B3LYP-D4_bond_length_Å": 0.972}, "ωB97M-V_levels_eV": {"highest filled": -10.356, "lowest empty": -0.644}, "ωB97M-V_dipole_D": 4.87, "ωB97M-V_SMD_solvation_energy_kJ_per_mol": -346.1, "B3LYP-D4_zero_point_energy_kJ_per_mol": 323.5, "symmetry_number": 8, "searched": {"relaxations by the learned potential": 264, "constitutions ranked by DFT": 10, "forms that DFT began to relax": 7}, "other_forms": [{"form": "[Mn(OH)₂(H₂O)₃]⁺", "spin": "quintet", "shape": "square pyramidal", "donors": {"H₂O": 3, "OH": 2}, "free_energy_above_it_with_no_outer_waters_kJ_per_mol": {"ωB97M-V": 8.3, "PBE0-D3(BJ)": 2.4, "r²SCAN-D4": 5.8, "LC-ωPBE-D3(BJ)": -0.7}}], "B3LYP-D4_harmonic_wavenumbers_cm⁻¹": "59i 80 97 100 106 127 138 147 156 162 164 177 194 200 222 234 316 325 330 392 403 413 450 559 563 577 580 584 623 745 771 1562 1564 1568 1578 3740 3742 3742 3745 3786 3789 3816 3821 3821 3822", "B3LYP-D4_atoms_Å": "Mn 0.000 0.000 0.000; O 0.765 -1.601 -0.520; O 0.772 -0.390 1.973; O -0.701 1.566 0.689; O 1.776 1.055 -0.556; O -0.740 0.384 -2.004; O -1.862 -1.003 0.350; H 0.839 -1.691 -1.483; H 0.968 -1.321 2.170; H 0.220 -0.070 2.706; H -1.405 1.947 0.140; H 1.650 1.992 -0.779; H 2.295 0.670 -1.282; H -1.690 0.209 -2.111; H -0.609 1.298 -2.309; H -2.395 -0.645 1.079; H -1.794 -1.959 0.508", "its_clusters_with_outer_waters": [{"hydrogen_bonds_given_to_the_outer_waters": 9, "hydrogen_bonds_taken_from_them": 6, "ωB97M-V_charge_on_them_e": 0.21, "B3LYP-D4_bonds_to_the_centre_Å": {"OH": [1.87, 1.887], "H₂O": [2.09, 2.131, 2.173, 2.182]}, "ωB97M-V_chemical_potential_less_that_with_no_outer_waters_kJ_per_mol": -25.0}, {"hydrogen_bonds_given_to_the_outer_waters": 10, "hydrogen_bonds_taken_from_them": 5, "ωB97M-V_charge_on_them_e": 0.28, "B3LYP-D4_bonds_to_the_centre_Å": {"OH": [1.861, 1.876], "H₂O": [2.106, 2.153, 2.164, 2.194]}, "ωB97M-V_chemical_potential_less_that_with_no_outer_waters_kJ_per_mol": -19.3}, {"hydrogen_bonds_given_to_the_outer_waters": 9, "hydrogen_bonds_taken_from_them": 4, "ωB97M-V_charge_on_them_e": 0.31, "B3LYP-D4_bonds_to_the_centre_Å": {"OH": [1.861, 1.885], "H₂O": [2.069, 2.071, 2.174, 2.251]}, "ωB97M-V_chemical_potential_less_that_with_no_outer_waters_kJ_per_mol": -29.4}], "the_first_cluster's_B3LYP-D4_atoms_Å": "Mn 0.000 0.000 0.000; O 0.898 -1.509 -0.690; O 0.514 -0.579 2.040; O -0.890 1.476 0.725; O 1.791 1.069 -0.139; O -0.466 0.653 -2.020; O -1.782 -1.166 0.088; H 0.336 -1.998 -1.312; H 0.796 -1.521 2.072; H -0.223 -0.467 2.715; H -1.033 2.172 0.051; H 1.753 2.062 -0.180; H 2.385 0.736 -0.853; H -1.276 0.198 -2.361; H -0.650 1.622 -2.022; H -2.453 -0.714 0.656; H -1.668 -2.091 0.459; O 2.471 1.082 3.110; H 1.865 0.416 2.709; H 3.226 1.125 2.503; O 3.103 -0.520 -1.914; H 2.932 -0.363 -2.854; H 2.318 -1.032 -1.588; O 1.516 3.740 -0.019; H 1.242 3.717 0.925; H 2.297 4.342 -0.079; O 1.224 -3.143 1.391; H 1.266 -2.651 0.526; H 2.040 -3.658 1.472; O -3.138 0.498 1.736; H -2.401 1.065 1.375; H -3.966 0.979 1.591; O -0.755 2.267 4.843; H -1.524 2.832 5.012; H -0.335 2.637 4.027; O -2.596 -0.951 -2.566; H -3.472 -0.545 -2.644; H -2.494 -1.163 -1.611; O -0.746 3.303 -1.454; H 0.083 3.649 -1.042; H -1.248 4.069 -1.768; O -1.430 -0.210 3.815; H -1.220 0.654 4.246; H -2.184 -0.003 3.222; O 0.525 2.971 2.502; H 1.299 2.404 2.728; H -0.016 2.395 1.899; O 3.686 5.395 -0.288; H 4.510 5.002 0.043; H 3.597 6.223 0.211; O -1.445 -3.625 1.055; H -1.907 -3.747 1.899; H -0.485 -3.624 1.281"}, {"species": "[Mn(OH)₂(H₂O)₃]", "spin": "sextet", "spins_tried": ["sextet"], "ωB97M-V_⟨S²⟩": 8.754, "coordination_number": 5, "shape": "distorted trigonal bipyramidal", "opposite_each_other": ["H₂O and H₂O"], "bonds_to_the_centre": [{"donor": "OH", "B3LYP-D4_lengths_Å": [2.006, 2.006], "ωB97M-V_bond_orders": [0.33, 0.33]}, {"donor": "H₂O", "B3LYP-D4_lengths_Å": [2.251, 2.318, 2.327], "ωB97M-V_bond_orders": [0.13, 0.12, 0.12]}], "ωB97M-V_charges_e": {"Mn": 1.41, "OH, on average": -0.8, "H₂O, on average": 0.07}, "ωB97M-V_spin_on_the_centre": 4.78, "most_positive_proton": {"on": "O", "ωB97M-V_charge_e": 0.43, "B3LYP-D4_bond_length_Å": 0.971}, "ωB97M-V_levels_eV": {"highest filled": -8.433, "lowest empty": 0.56}, "ωB97M-V_dipole_D": 5.99, "ωB97M-V_SMD_solvation_energy_kJ_per_mol": -178.7, "B3LYP-D4_zero_point_energy_kJ_per_mol": 246.3, "symmetry_number": 2, "searched": {"relaxations by the learned potential": 264, "constitutions ranked by DFT": 8, "forms that DFT began to relax": 6}, "other_forms": [{"form": "[Mn(OH)₂(H₂O)₂]", "spin": "sextet", "shape": "tetrahedral", "donors": {"H₂O": 2, "OH": 2}, "free_energy_above_it_with_no_outer_waters_kJ_per_mol": {"ωB97M-V": 4.4, "PBE0-D3(BJ)": -1.3, "r²SCAN-D4": 3.2, "LC-ωPBE-D3(BJ)": -3.1}}, {"form": "[Mn(OH)₂(H₂O)]", "spin": "sextet", "shape": "trigonal planar", "donors": {"OH": 2, "H₂O": 1}, "free_energy_above_it_with_no_outer_waters_kJ_per_mol": {"ωB97M-V": 27.1, "PBE0-D3(BJ)": 15.0, "r²SCAN-D4": 21.7, "LC-ωPBE-D3(BJ)": 12.8}}], "B3LYP-D4_harmonic_wavenumbers_cm⁻¹": "39 51 54 76 94 96 99 107 113 114 132 141 194 228 261 310 322 340 421 434 441 453 462 521 531 1567 1574 1576 3756 3759 3759 3822 3823 3833 3834 3836", "B3LYP-D4_atoms_Å": "Mn 0.000 0.000 0.000; O 1.073 0.947 -1.406; O -0.373 0.244 1.956; O 1.789 -1.387 0.498; O -0.862 -1.915 -0.810; O -2.042 0.848 -0.725; H 0.631 1.683 -1.852; H -1.831 -1.975 -0.810; H -1.958 1.607 -1.325; H 2.065 -1.330 1.427; H -1.092 0.852 2.177; H -2.618 1.160 -0.009; H 2.591 -1.189 -0.013; H -0.552 -2.734 -0.390", "forms_compared_with_outer_waters": {"about": "Each is from its own search, and as DFT left it. Their free energies are by ωB97M-V and the learned potential's vibrations, and are unsure by about 10 kJ/mol. ", "forms": [{"form": "[Mn(OH)₂(H₂O)₄]", "spin": "sextet", "shape": "octahedral", "donors": {"OH": 2, "H₂O": 4}, "free_energy_kJ_per_mol": 0}, {"form": "[Mn(OH)₂(H₂O)₃]", "spin": "sextet", "shape": "trigonal bipyramidal", "donors": {"OH": 2, "H₂O": 3}, "free_energy_kJ_per_mol": 7}]}, "its_clusters_with_outer_waters": [{"its_form_in_this_cluster": {"form": "[Mn(OH)₂(H₂O)₄]", "spin": "sextet", "shape": "octahedral", "donors": {"OH": 2, "H₂O": 4}}, "hydrogen_bonds_given_to_the_outer_waters": 9, "hydrogen_bonds_taken_from_them": 5, "ωB97M-V_charge_on_them_e": -0.1, "B3LYP-D4_bonds_to_the_centre_Å": {"OH": [2.131, 2.134], "H₂O": [2.226, 2.292, 2.305, 2.313]}, "ωB97M-V_chemical_potential_less_that_with_no_outer_waters_kJ_per_mol": -39.9}, {"its_form_in_this_cluster": {"form": "[Mn(OH)₂(H₂O)₄]", "spin": "sextet", "shape": "octahedral", "donors": {"OH": 2, "H₂O": 4}}, "hydrogen_bonds_given_to_the_outer_waters": 8, "hydrogen_bonds_taken_from_them": 6, "ωB97M-V_charge_on_them_e": -0.12, "B3LYP-D4_bonds_to_the_centre_Å": {"OH": [2.115, 2.122], "H₂O": [2.262, 2.293, 2.307, 2.387]}, "ωB97M-V_chemical_potential_less_that_with_no_outer_waters_kJ_per_mol": -36.4}], "the_first_cluster's_B3LYP-D4_atoms_Å": "Mn 0.000 0.000 0.000; O 0.683 0.824 1.843; O -0.708 -0.820 -1.839; O 1.017 -2.070 0.167; O -1.801 -0.543 1.190; O 1.965 0.867 -0.800; O -0.976 1.948 -0.752; H 1.641 0.967 1.845; H -0.927 -0.125 -2.475; H 1.830 -2.114 0.730; H 1.286 -2.312 -0.747; H -2.377 -1.324 1.006; H -2.358 0.196 1.530; H 2.716 0.649 -0.200; H 2.231 0.641 -1.717; H -0.790 2.648 -0.096; H -0.529 2.188 -1.597; O 1.299 -2.178 -2.606; H 1.039 -2.926 -3.163; H 0.433 -1.659 -2.388; O -2.499 -2.714 -2.004; H -1.830 -1.950 -1.962; H -3.246 -2.372 -2.516; O -0.654 3.028 1.779; H -0.292 3.712 2.360; H -0.051 2.206 1.871; O -0.541 -3.812 1.596; H 0.004 -3.255 0.985; H -0.299 -4.728 1.392; O 0.177 2.206 -3.254; H 0.576 3.049 -3.514; H 0.889 1.539 -3.378; O 1.030 -2.756 3.730; H 0.421 -3.181 3.088; H 0.630 -1.864 3.905; O 2.196 0.229 -3.473; H 1.971 -0.725 -3.331; H 2.984 0.249 -4.036; O -0.020 -0.268 4.083; H 0.272 0.182 3.214; H 0.419 0.227 4.790; O 3.743 0.349 1.219; H 4.705 0.410 1.122; H 3.567 -0.563 1.552; O -3.020 1.716 2.180; H -2.218 2.288 2.074; H -3.679 2.093 1.578; O 3.016 -2.177 2.014; H 2.351 -2.404 2.725; H 3.643 -2.915 1.984; O -3.036 -2.924 0.672; H -2.225 -3.362 1.015; H -2.906 -2.903 -0.310"}], "run_times": ["a search by a learned potential (OrbMol-v2, with a cheap continuum), with single points by B3LYP-D4 in C-PCM water in PySCF, 3 runs (3 to 17 atoms): 18 to 217 s each on 8 vCPUs (AMD EPYC).", "relaxation of the likeliest forms by B3LYP-D4 in C-PCM water, in PySCF, 3 runs (14 to 17 atoms): 83 to 690 s each on 8 vCPUs (AMD EPYC, Intel Xeon).", "a search by a learned potential (OrbMol-v2, with a cheap continuum), with single points and forces by B3LYP-D4 in C-PCM water in PySCF, 2 runs (17 to 20 atoms): 156 to 189 s each on 8 vCPUs (AMD EPYC, Intel Xeon).", "relaxation of the likeliest forms by B3LYP-D4 in C-PCM water, in PySCF (3 atoms): 17 s on 4 vCPUs (AMD EPYC).", "vibrations by B3LYP-D4 in C-PCM water, in PySCF, 4 runs (2 to 11 atoms): 5 to 266 s each on 4 vCPUs (AMD EPYC).", "def2-TZVPD single points in PySCF, in four functionals in SMD water, and in ωB97M-V also in C-PCM and a vacuum, 11 runs (2 to 17 atoms): 5 to 533 s each on 4 vCPUs (AMD EPYC, Intel Xeon).", "vibrations by B3LYP-D4 in C-PCM water, in PySCF, 3 runs (14 to 17 atoms): 153 to 233 s each on 16 vCPUs (AMD EPYC, Intel Xeon).", "a search of outer waters by a learned potential (OrbMol-v2, with a cheap continuum), 7 runs (50 to 53 atoms): 457 to 1,161 s each on 32 vCPUs (AMD EPYC, Intel Xeon).", "relaxation with outer waters by B3LYP-D4 in C-PCM water, in PySCF, 7 runs (50 to 53 atoms): 683 to 1,517 s each on 16 vCPUs (AMD EPYC, Intel Xeon).", "vibrations with outer waters by B3LYP-D4 in C-PCM water, in PySCF, 15 runs (53 atoms): 1,323 to 2,578 s each on 32 vCPUs (AMD EPYC, Intel Xeon).", "def2-TZVPD single points in PySCF, in three functionals in SMD water, 7 runs (50 to 53 atoms): 911 to 1,502 s each on 16 vCPUs (AMD EPYC, Intel Xeon).", "a search for forms with more bound waters by a learned potential (OrbMol-v2, with a cheap continuum), with single points by B3LYP-D4 in C-PCM water in PySCF (17 atoms): 46 s on 8 vCPUs (AMD EPYC).", "relaxation by B3LYP-D4 in C-PCM water, in PySCF (2 atoms): 17 s on 4 vCPUs (AMD EPYC)."]}